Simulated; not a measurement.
{"formula": "NiRh2Ir", "space_group": "I4/mmm", "property": "Mössbauer parameters", "of": {"nucleus": "193Ir"}, "method": {"name": "r²SCAN", "program": "dft", "known_error": "These runs use the DFT code's usual PAW data, as the ground state did."}, "notes": ["The hyperfine field rests on the calculated magnetic order, leaves out its orbital and dipolar parts, which can be as large, and isn't given as a value. It has hardly been tested at this nucleus, and may be several times off.", "Spin–orbit coupling is left out, which can move the gradients at and beside Ir. In our tests it moved some heavy elements' by next to nothing, and Bi's in Bi₂Se₃ by over half.", "The gradients are those of the magnetic state, whose order, uneven filling of the orbitals or slight distortion can give a site a gradient or an asymmetry that the structure's symmetry forbids.", "The remaining notes are on the crystal's structure and ground state.", "r²SCAN can give a metal moments that are too large, or that the real one lacks, and can choose the wrong order."], "values": {"sites": {"Ir": {"isomer_shift_mm_per_s": 0.73, "quadrupole_splitting_mm_per_s": -0.56, "Vzz_1e21_V_per_m2": -3.61, "asymmetry": 0.03, "Vzz_axis": "along c", "contact_hyperfine_field_T": null}}}, "structure": {"cell": {"a": 3.731, "c": 7.541}, "sites": [["Ni", "2a", 0, 0, 0], ["Rh", "4d", 0, 0.5, 0.25], ["Ir", "2b", 0, 0, 0.5]], "relaxed_in": "r²SCAN", "starting_structure": "a calculated one from the Alexandria database"}, "ground_state": {"method": "r²SCAN", "program": "dft", "energy_above_hull_meV_per_atom": 14, "magnetic_order": "antiferromagnetic"}, "notes_on_the_results": {"notes": ["The parameters are for atoms at rest. Velocities are for the γ ray of 73 keV. The splitting has the sign of eQVzz, for the ground level's tabulated quadrupole moment Q of +751 mb (Stone, IAEA, INDC(NDS)-0833, 2021).", "At Ir the calculation gives a contact hyperfine field of zero.", "By Löwdin's projections in the DFT code, Ir's d orbitals hold 7.86 electrons, and dxy + dx²−y² − (dxz + dyz)/2 − dz² is +0.07, with z along the axis of Vzz. These counts move charge from anions to cations, so they compare only between sites with like neighbours, and to about 0.03 electron. A positive imbalance makes Vzz more positive, but uneven p orbitals, which aren't counted, often outweigh it.", "The isomer shift is against Ir metal, from the density at the nucleus by a straight line that is fitted to the measured shifts of 7 sites. So few sites make the known error itself unsure, and five of them are complex ions, which we calculated in salts of our own choice."]}, "run_times": {"this_property": ["r²SCAN single point with electric field gradients (8 atoms, 3,888 k-points, spin-polarised): 4.2 min on 16 vCPUs (Intel Xeon).", "r²SCAN single point with electric field gradients on a coarser k-mesh as a check (8 atoms, 1,944 k-points, spin-polarised): 2.5 min on 16 vCPUs (Intel Xeon).", "r²SCAN single point (8 atoms, 2,400 k-points, spin-polarised): 2.3 min on 16 vCPUs (AMD EPYC).", "Together these used 2.4 vCPU-hours."]}}